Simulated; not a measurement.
{"formula": "RbAmPo2", "space_group": "R-3m", "property": "band gap", "method": {"name": "HSE06, without phonons or spin–orbit coupling", "program": "dft", "known_error": "In our tests HSE06 left no gap in two magnets that are measured to have one of about 1 eV or more."}, "notes": ["The calculation keeps the crystal's symmetry, so it could miss a gap that needs orbitals or charges to order, or atoms to pair.", "The remaining notes are on the crystal's structure and ground state.", "Nearly all the compounds of Am and Po from which the hull is built are copies of like elements' compounds, so a missing competing phase is likelier than usual.", "A partly filled 5f shell has several states in r²SCAN, and a calculation can end in one that is up to 0.1 eV per atom above the lowest, with another gap and another ranking of the magnetic orders. In our tests, r²SCAN's volumes for metals with moments on americium ran from 4 to 15% too large. In our tests against measurement, r²SCAN bound trivalent americium too weakly, by about 0.8 eV for each Am atom, and tetravalent by 0.4. So it can make americium divalent where it really isn't.", "The ground state's moments on americium are the spins alone, without the orbital moments that spin–orbit coupling brings. In trivalent americium, the usual kind, the orbital moment cancels the spin, so americium may really have no moment.", "DFT can miss strong correlation in the 5f bands of americium, so the real states at the Fermi level may be quite different.", "r²SCAN+rVV10 can give a metal moments that are too large, or that the real one lacks, and can choose the wrong order."], "caution": "The crystal's structure or ground state is in some doubt; see the notes after the results.", "values": {"band_gap_eV": 0.0}, "structure": {"cell": {"a": 4.722, "c": 25.596}, "sites": [["Rb", "3a", 0, 0, 0], ["Am", "3b", 0, 0, 0.5], ["Po", "6c", 0, 0, 0.2352]], "relaxed_in": "r²SCAN+rVV10", "starting_structure": "a guess, made by putting other elements into another crystal's structure, with its cell estimated from like compounds, by learned potentials and a fit to DFT's volumes"}, "ground_state": {"method": "r²SCAN+rVV10", "program": "dft", "energy_above_hull_meV_per_atom": 12, "band_gap_eV": 0.0, "band_gap_with_spin_orbit_eV": 0.0, "magnetic_order": "antiferromagnetic", "kind_of_order_is_decided_in_this_method": false}, "notes_on_the_results": {"notes": ["The bands touch, cross or nearly do, so any gap is under 0.05 eV.", "The band edges aren't followed once the gap has closed, so how far the bands overlap or have crossed is unknown.", "The remaining notes are on the crystal's structure and ground state.", "The magnetic order is undecided, since the lowest states are too close to rank with confidence."]}, "run_times": {"this_property": ["HSE06 single point with band energies (8 atoms, 64 k-points, bands at 5 k-points, spin-polarised): 17 min on 16 vCPUs (Intel Xeon).", "HSE06 single point with band energies (8 atoms, 64 k-points, bands at 5 k-points, spin-polarised): 8.1 min on 32 vCPUs (Intel Xeon).", "PBEsol+U single point, 3 runs (8 atoms, 16 k-points, spin-polarised): 8 to 15 s each on 4 vCPUs (Intel Xeon), summing to 35 s.", "PBEsol+U search for the lowest filling of the orbitals (8 atoms, 16 k-points, spin-polarised, light settings): 12 s on 4 vCPUs (Intel Xeon).", "Together these used 8.8 vCPU-hours."]}}